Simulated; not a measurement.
{"material": "ZnO with Sn on 2.08% of the cation sites and compensating vacancies on 2.08% of the cation sites, stress-free", "series": ["ZnO with 1 X on cation sites and 1 cation vacancy, in a cell of 48 formula units, stress-free: the element X changes", "ZnO with n Sn on cation sites and n cation vacancies, in a cell of 48 formula units, stress-free: the number n changes"], "method": "Plane-wave PAW DFT in our DFT code, with static nuclei, in a neutral periodic cell of 48 formula units, Zn46SnO48. Structures were searched with the learned potential PET-MAD, which also proposed the steps, and relaxed on r²SCAN+rVV10's forces at the k-point (¼, ¼, ¼). Values in r²SCAN, PBEsol and LDA are each relaxed again in that functional, on its own lattice, and HSE06's are single points on the r²SCAN+rVV10 structures. Energies, gaps and charges are taken on four k-points that include Γ, after a search for lower electronic states, which also tries spin in the main method, and in the others if the gap is narrow. A gap is between the last filled and the first empty level there, a defect's included. The smooth cutoff is centred at 570 eV, or 510 eV in HSE06. The cell's size and c/a are free, and it keeps its hexagonal shape. The cations are in one fixed quasi-random arrangement. Coordinations are Hoppe's effective ones, with their weighted bond lengths. The dopants' and vacancies' sites aren't searched again in the reversed state, so it can differ in energy. Uniform reversal is a climbing elastic band on which the columns of atoms along c are held in step. The atoms are otherwise free. A barrier is its top over the starting state. That top wasn't tested for a second unstable direction, so a lower way may lie beside it. The polarisation is half the charge that a reversal moves along c, by Berry phases. Those phases, and the images' and the reversed state's energies, are at (¼, ¼, ¼). The steepest slope is the field along c at which the band's own path would run downhill throughout. Nothing is relaxed in a field, so it only estimates the intrinsic coercive field. Real films switch by nuclei and moving walls, at lower fields. The free path holds no atoms, and its barrier depends on the cell's size. It was searched with PET-MAD, on which its way between the saddles rests. The other methods have only the saddle that is highest in the main one.", "known_errors": ["The checks against measurements give mean differences, for r²SCAN+rVV10 unless another method is named. Our marks were set beforehand. A value's is in brackets, and changes between compositions or stresses have to be within 50% of their size, with 80% going the right way.", "The polarisation, against the remanent one of AlScN, AlBN, AlYN, AlGdN, GaScN and ZnMgO films: 7% off on 15 values (mark 10%); the changes are 37% off; 6 of 6 go the right way. This met our marks.", "The steepest slope of a uniform reversal's energy against its polarisation, in stress-free cells, against alloy films' coercive fields: 4.0 times as large on 9 values (mark 50%). This missed our marks. In clamped AlScN it's 6 times. Films switch by nuclei and moving walls.", "That slope's relative changes, against those of coercive fields: the changes are 39% off; 12 of 14 go the right way. This met our marks.", "Barriers have no measured values. Other dopants weren't checked, nor the effects of vacancies.", "VASP's r²SCAN+rVV10 differs by 1% on 6 barriers (of 228 meV per formula unit on average).", "In undoped crystals, on 24 barriers (of 409 meV per formula unit on average), the differences from the RPA are 3% for r²SCAN+rVV10, 4% for r²SCAN, 8% for PBEsol, 4% for LDA and 2% for HSE06.", "The free path is searched twice, the second time harder, and the lower sound one is kept. ", "Our DFT code warns that the Berry phases' mesh is coarse, but 2×2×4 k-points changed 7 polarisations by 0.2% at most.", "Another quasi-random arrangement of the dopants changed 12 uniform barriers by 4% on average, and 19 meV per formula unit at most."], "starting_state": {"r²SCAN+rVV10": {"a_A": 3.239, "c_A": 5.18, "c_over_a": 1.6, "mean_u": 0.3865, "least_and_most_buckling_of_a_column_A": [0.05, 0.62], "volume_per_cation_site_A3": 23.53, "by_element": {"Zn": {"coordination": 4.0, "bond_A": 1.965, "bader_charge_e": 1.29}, "Sn": {"coordination": 4.9, "bond_A": 2.028, "bader_charge_e": 2.44}, "O": {"coordination": 3.9, "bond_A": 1.968, "bader_charge_e": -1.29}}}, "gap_eV": {"r²SCAN+rVV10": 0.9, "HSE06": 2.17}}, "uniform_reversal": {"by the layered hexagonal structure": {"motion": "Each buckled layer flattens, and buckles the other way.", "barrier_meV_per_formula_unit": {"r²SCAN+rVV10": 76.1, "r²SCAN": 86.8, "PBEsol": 91.2, "LDA": 92.1, "HSE06": 97.3}, "polarisation_uC_per_cm2": {"r²SCAN+rVV10": 80.6, "r²SCAN": 80.2, "PBEsol": 81.2, "LDA": 83.7}, "steepest_slope_as_a_field_there_and_back_MV_per_cm": {"r²SCAN+rVV10": [12.7, 12.5], "r²SCAN": [14.0, 14.2], "PBEsol": [14.4, 14.8], "LDA": [14.9, 14.9]}, "reversed_state's_energy_meV_per_formula_unit": {"r²SCAN+rVV10": 0.0, "r²SCAN": 0.0, "PBEsol": 0.0, "LDA": 0.0}, "r²SCAN+rVV10": {"anions'_mean_travel_against_the_cations_A": 1.187, "effective_charge_of_an_anion_over_that_travel_e": -1.99, "images": {"charge_switched_uC_per_cm2": [0.0, 5.7, 12.5, 21.6, 34.3, 52.4, 79.6, 106.9, 125.6, 138.8, 148.5, 155.4, 161.1], "energy_meV_per_formula_unit": [0.0, 4.6, 16.4, 33.2, 52.5, 69.8, 76.5, 70.8, 54.0, 34.0, 16.5, 4.7, 0.0], "largest_force_left_eV_per_A": 0.04}}, "top": {"r²SCAN+rVV10": {"a_A": 3.41, "c_A": 4.474, "c_over_a": 1.312, "mean_u": 0.4988, "least_and_most_buckling_of_a_column_A": [0.0, 0.01], "volume_per_cation_site_A3": 22.53, "by_element": {"Zn": {"coordination": 4.3, "bond_A": 2.016, "bader_charge_e": 1.31}, "Sn": {"coordination": 5.0, "bond_A": 2.005, "bader_charge_e": 2.47}, "O": {"coordination": 4.2, "bond_A": 2.017, "bader_charge_e": -1.31}}}, "gap_eV": {"r²SCAN+rVV10": 1.42, "HSE06": 2.71}}}}, "lowest_free_path_found": {"search": "PET-MAD relaxed 10 paths, towards 1 reversed state. The one that was kept, by its r²SCAN+rVV10 top, began as the route by the layered hexagonal structure, taken by single columns. It has 17 high summits in PET-MAD, of which r²SCAN+rVV10 refined 2.", "barrier_meV_per_formula_unit": {"r²SCAN+rVV10": 55.4, "r²SCAN": 51.0, "PBEsol": 49.3, "LDA": 55.8, "HSE06": 45.6}, "r²SCAN+rVV10": {"barrier_eV_per_cell": 2.66, "barrier_over_the_lowest_uniform_one": 0.73, "columns_at_the_top": {"under a fifth of the way": 10, "on their way": 2, "over four fifths of the way": 12}}, "top": {"r²SCAN+rVV10": {"a_A": 3.262, "c_A": 5.194, "c_over_a": 1.592, "mean_u": 0.5115, "least_and_most_buckling_of_a_column_A": [-0.62, 0.62], "volume_per_cation_site_A3": 23.93, "by_element": {"Zn": {"coordination": 3.9, "bond_A": 1.962, "bader_charge_e": 1.29}, "Sn": {"coordination": 4.9, "bond_A": 2.028, "bader_charge_e": 2.44}, "O": {"coordination": 3.9, "bond_A": 1.965, "bader_charge_e": -1.29}}}, "gap_eV": {"r²SCAN+rVV10": 0.93, "HSE06": 2.22}}}, "changes": {"from": "ZnO, stress-free", "the barrier to uniform reversal by the layered hexagonal structure, in meV per formula unit": {"r²SCAN+rVV10": -31.5, "r²SCAN": -32.0, "PBEsol": -30.5, "LDA": -32.3, "HSE06": -33.9, "methods_agree_on_the_sign": "yes"}, "the barrier on the lowest free path found, in meV per formula unit": {"r²SCAN+rVV10": -11.5, "r²SCAN": -10.9, "PBEsol": -10.5, "LDA": -11.4, "HSE06": -10.1, "methods_agree_on_the_sign": "yes"}, "the polarisation that reverses by the layered hexagonal structure, in μC/cm²": {"r²SCAN+rVV10": -4.8, "r²SCAN": -4.7, "PBEsol": -4.4, "LDA": -4.6, "methods_agree_on_the_sign": "yes"}}, "r²SCAN+rVV10_structure_at_the_top_by_the_layered_hexagonal_structure": {"cell_A": [[10.231, 0.0, 0.0], [0.0, 11.814, 0.0], [0.0, 0.0, 8.948]], "fractional_positions": {"Zn": "0.9975 0.0020 0.9714; 0.1627 0.2529 0.9715; 0.0001 0.1666 0.2228; 0.1665 0.4164 0.2216; 0.9983 0.9997 0.4713; 0.1657 0.2519 0.4713; 0.0002 0.1666 0.7199; 0.1665 0.4163 0.7211; 0.9984 0.5001 0.9714; 0.1662 0.7454 0.9714; 0.0001 0.6672 0.2212; 0.1688 0.9173 0.1930; 0.9996 0.5001 0.4714; 0.1656 0.7482 0.4713; 0.0002 0.6672 0.7216; 0.1689 0.9174 0.7495; 0.5039 0.2529 0.9714; 0.3333 0.1648 0.1929; 0.5002 0.4163 0.2216; 0.5009 0.2519 0.4713; 0.3333 0.1647 0.7498; 0.5002 0.4163 0.7211; 0.3333 0.4983 0.9713; 0.5006 0.7454 0.9715; 0.3333 0.6662 0.2221; 0.4978 0.9174 0.1931; 0.3334 0.5003 0.4714; 0.5012 0.7482 0.4713; 0.3334 0.6663 0.7207; 0.4978 0.9174 0.7495; 0.6692 0.0019 0.9714; 0.8333 0.2504 0.9713; 0.6665 0.1666 0.2228; 0.8333 0.4167 0.2222; 0.6684 0.9997 0.4713; 0.8333 0.2499 0.4714; 0.6664 0.1665 0.7199; 0.8333 0.4167 0.7205; 0.6683 0.5001 0.9714; 0.8334 0.7513 0.9713; 0.6666 0.6672 0.2212; 0.8333 0.9173 0.2212; 0.6670 0.5001 0.4714; 0.8334 0.7497 0.4715; 0.6665 0.6672 0.7215; 0.8333 0.9173 0.7215", "Sn": "0.3333 0.0001 0.4709", "O": "0.0013 0.0000 0.2249; 0.1671 0.2493 0.2247; 0.0000 0.1666 0.4708; 0.1670 0.4177 0.4708; 0.0015 0.0000 0.7166; 0.1673 0.2492 0.7169; 0.9993 0.1673 0.9707; 0.1647 0.4186 0.9707; 0.9999 0.5002 0.2220; 0.1674 0.7505 0.2245; 0.9990 0.6666 0.4708; 0.1658 0.9159 0.4704; 0.0000 0.5002 0.7195; 0.1674 0.7507 0.7170; 0.9984 0.6653 0.9707; 0.1541 0.9095 0.9711; 0.3333 0.0001 0.2421; 0.4995 0.2492 0.2246; 0.3333 0.1679 0.4704; 0.4997 0.4177 0.4708; 0.3334 0.0002 0.6996; 0.4994 0.2492 0.7169; 0.3333 0.1810 0.9711; 0.5019 0.4186 0.9707; 0.3334 0.4995 0.2201; 0.4994 0.7505 0.2245; 0.3333 0.6666 0.4708; 0.5008 0.9159 0.4704; 0.3334 0.4995 0.7214; 0.4994 0.7507 0.7170; 0.3333 0.6650 0.9707; 0.5124 0.9095 0.9711; 0.6654 0.0000 0.2249; 0.8333 0.2499 0.2209; 0.6665 0.1666 0.4708; 0.8333 0.4162 0.4708; 0.6653 0.9999 0.7166; 0.8333 0.2499 0.7206; 0.6673 0.1673 0.9707; 0.8333 0.4161 0.9707; 0.6668 0.5002 0.2220; 0.8334 0.7505 0.2196; 0.6677 0.6666 0.4707; 0.8333 0.9155 0.4708; 0.6667 0.5002 0.7195; 0.8334 0.7505 0.7219; 0.6683 0.6653 0.9707; 0.8333 0.9178 0.9707"}}, "run_times": ["one route's r²SCAN+rVV10 relaxations and elastic bands in our DFT code, with starts and steps from PET-MAD (95 atoms): 682 s on 8 vCPUs (AMD EPYC 9755).", "a search for paths with PET-MAD, and its r²SCAN+rVV10 saddles in our DFT code, 2 runs (95 atoms): 1,596 to 6,304 s each on 16 vCPUs (AMD EPYC 9755, Intel Xeon 6975P-C).", "r²SCAN+rVV10 single points in our DFT code, with a search for lower electronic states and Bader charges (95 atoms): 1,024 s on 8 vCPUs (AMD EPYC 9755).", "the phases, bands and saddle relaxed again in r²SCAN, in our DFT code, with steps from PET-MAD (95 atoms): 606 s on 8 vCPUs (AMD EPYC 9755).", "r²SCAN single points in our DFT code, with a search for lower electronic states (95 atoms): 144 s on 8 vCPUs (AMD EPYC 9755).", "the phases, bands and saddle relaxed again in PBEsol, in our DFT code, with steps from PET-MAD (95 atoms): 523 s on 8 vCPUs (AMD EPYC 9755).", "PBEsol single points in our DFT code, with a search for lower electronic states (95 atoms): 532 s on 8 vCPUs (AMD EPYC 9755).", "the phases, bands and saddle relaxed again in LDA, in our DFT code, with steps from PET-MAD (95 atoms): 443 s on 8 vCPUs (AMD EPYC 9755).", "LDA single points in our DFT code, with a search for lower electronic states (95 atoms): 372 s on 8 vCPUs (AMD EPYC 9755).", "HSE06 single points in our DFT code, with a search for lower electronic states (95 atoms): 73 s on one H100.", "r²SCAN+rVV10 single points in our DFT code, with a search for lower electronic states and Berry phases (95 atoms): 310 s on 8 vCPUs (AMD EPYC 9755).", "r²SCAN single points in our DFT code, with a search for lower electronic states and Berry phases (95 atoms): 255 s on 8 vCPUs (AMD EPYC 9755).", "PBEsol single points in our DFT code, with a search for lower electronic states and Berry phases (95 atoms): 218 s on 8 vCPUs (AMD EPYC 9755).", "LDA single points in our DFT code, with a search for lower electronic states and Berry phases (95 atoms): 190 s on 8 vCPUs (AMD EPYC 9755)."]}